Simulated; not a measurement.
{"material": "amorphous SiO₂/largely crystalline HfO₂ with an oxide layer of 75% Ti and 25% Ga", "family": "dipole layers between amorphous silica and largely crystalline hafnia", "design": {"dopant": "Ga", "codopant": "Ti", "share": 75}, "added_cations_1e14_per_cm2": {"Ga": 1.81, "Ti": 5.44}, "method": "Learned potentials made this structure. NEP89 quenched the two films, and PET-MAD relaxed them, and then, with every mass set to 25 u, melted the middle of the stack at 5000 K, held it at 3200 K for 4.5 ps, cooled it to 1400 K in 9 ps and then to 100 K, and relaxed it. r²SCAN at 500 eV (PAW, Γ point, dipole correction) then relaxed it for up to 12 steps, towards 0.12 eV/Å. Atoms tagged 0 stayed where the potentials put them, and those tagged 2 moved as one body. The undoped stacks' and crystalline oxides' values were calculated beforehand in the DFT code, with the same PAW files. A threshold shift is the vacuum step of a blank, which is the same stack with a layer of HfO₂, less this stack's.", "check_against_measurements": "This method missed its check: for six elements, differences between mean shifts were 0.32 V off, where 0.25 was allowed and predicting no change gives 0.44. That supports a large change's direction, and not its size. The other quantities are unchecked. No measured shift was compared for Ga. Measured with Ti alone, in other stacks: about +0.25 V for 1 nm of its oxide (Maeng et al., Applied Physics Letters 96, 082905, 2010).", "limits": "There is no silicon channel, gate metal or fixed charge, and the layer was put at the interface by hand. The potentials have no explicit long-range electrostatics. PET-MAD's energies favour large dipoles more than r²SCAN's do, so it probably exaggerates differences between layers. The slab's free faces can set its gap. The melt's height is fixed by an assumed volume for each oxide, which the added thickness mostly repeats.", "note": "This is one small glass. Its step scatters from glass to glass by 0.6 to 1.2 V, depending on the layer, so only the mean of many is a prediction. A state's shares are as the DFT code divides it among the atoms, and another division would give other shares.", "zero_of_the_shifts": "The blank only adds HfO₂ to HfO₂, which should shift nothing, yet its vacuum step lies 0.26 ± 0.05 V from that of the stack with no layer, for an unknown cause. So the zero of these shifts is unsure by about that much, and those from the blank were mostly more negative than the measured ones.", "threshold_shift_of_all_cells_V": {"mean": 0.003, "standard_error": 0.065, "cells": 126, "mean_from_the_stack_with_no_layer": 0.259}, "r2SCAN": {"vacuum_step_hafnia_less_silica_eV": -3.414, "slab_gap_eV": 2.211, "highest_filled_state_shares": {"Si": 0.03, "O": 0.96, "Hf": 0.0, "Ti": 0.01, "Ga": 0.01}, "lowest_empty_state_shares": {"Si": 0.0, "O": 0.2, "Hf": 0.04, "Ti": 0.75, "Ga": 0.0}, "threshold_shift_V": 1.393, "largest_force_left_eV_per_angstrom": 0.193, "dopants": {"Ga": {"effective_coordination_number": 3.9, "oxygen_bond_angstrom": 1.858, "share_of_its_oxygens_on_Si": 0.75, "share_of_its_oxygens_on_Hf": 0.12}, "Ti": {"effective_coordination_number": 4.6, "oxygen_bond_angstrom": 1.887, "share_of_its_oxygens_on_Si": 0.48, "share_of_its_oxygens_on_Hf": 0.48}}, "Si_O_Si_bridges": 36, "oxygens_on_one_Si": 24, "O_O_bonds": 0}, "structure_from_the_learned_potentials": {"cell_angstrom": [10.5, 10.5, 29.0], "elements": "Si O Si O Si O Si Si O O O Si O Si O O O Si O O O O Si O Si O O O O Si O O O O O O Si Si Si Si Si O O O O O Si O O O O O O O O O Si O O O Si Si O O O Si O Si O O Si Si O O Hf Hf O O Hf O Hf O O O O Hf Hf O Hf O Hf O O Hf O O O O O Hf O Hf O O O O Hf O O O O Hf O O Hf O O Hf Hf O O Hf O Hf Hf O Hf O O O Hf O O O Hf O O O O O O Hf Hf O O Ti Ti O O O O O Ga Ti O Ti O O O O O Ti Ti O Ga O O", "tags": "01010000111111011111110110011001001011101000011110000010000101001101001012122112212112211222111221112121111122121111221112221212122122122212122211111111111111111111111", "positions_angstrom": [[3.743, 9.258, 7.388], [6.009, 3.607, 10.744], [0.996, 9.025, 6.547], [5.006, 1.1, 10.907], [5.669, 6.847, 7.554], [3.729, 0.395, 7.602], [1.188, 6.043, 6.227], [9.689, 3.949, 5.996], [8.686, 2.585, 10.373], [1.403, 10.216, 10.554], [9.967, 4.774, 12.752], [8.735, 1.276, 9.418], [1.454, 7.703, 10.451], [0.605, 4.504, 11.625], [6.398, 7.084, 8.979], [3.342, 1.648, 12.975], [5.722, 0.513, 14.287], [4.026, 8.325, 15.53], [0.141, 4.546, 10.076], [9.121, 0.048, 10.388], [6.857, 1.106, 19.998], [1.505, 6.367, 17.919], [3.985, 4.706, 6.348], [7.738, 1.816, 15.96], [3.638, 3.405, 16.463], [5.349, 4.508, 5.423], [6.988, 3.467, 7.256], [7.704, 3.518, 12.657], [2.612, 4.66, 16.542], [10.188, 5.199, 8.661], [9.614, 4.097, 7.623], [9.304, 3.972, 15.253], [8.946, 6.193, 8.946], [3.477, 3.138, 6.587], [1.708, 5.627, 11.828], [4.702, 2.614, 8.669], [6.71, 4.558, 11.856], [8.409, 2.248, 11.955], [4.853, 2.575, 10.289], [4.295, 1.884, 7.284], [9.87, 5.18, 14.311], [2.595, 9.152, 6.239], [4.532, 5.652, 7.599], [8.241, 4.316, 5.29], [0.747, 9.041, 8.157], [3.528, 3.286, 10.895], [1.948, 7.22, 11.924], [8.216, 8.076, 10.521], [1.063, 7.844, 13.129], [8.18, 1.117, 6.252], [0.695, 7.567, 5.88], [9.844, 1.242, 8.262], [0.072, 10.287, 6.058], [0.232, 5.026, 5.41], [1.34, 3.133, 12.084], [2.716, 5.594, 5.823], [6.854, 4.629, 6.105], [5.634, 1.477, 6.472], [7.288, 1.22, 8.663], [9.095, 6.592, 14.43], [9.772, 1.103, 6.61], [9.054, 2.692, 16.222], [5.046, 8.304, 7.051], [3.22, 8.6, 8.781], [7.544, 5.618, 10.987], [7.729, 6.718, 9.846], [6.85, 6.189, 6.615], [1.722, 8.972, 9.494], [0.929, 5.877, 7.838], [10.278, 2.436, 5.812], [2.938, 3.144, 12.383], [7.044, 1.832, 7.167], [6.642, 10.309, 17.843], [3.044, 3.01, 21.697], [5.217, 8.471, 18.073], [1.795, 6.502, 23.283], [5.898, 4.756, 23.707], [5.584, 8.63, 16.01], [2.748, 9.982, 19.577], [0.649, 4.752, 23.71], [1.796, 3.004, 23.283], [4.189, 1.338, 20.111], [8.293, 3.003, 21.697], [10.304, 1.678, 16.368], [5.079, 4.204, 16.501], [9.707, 8.252, 22.179], [7.045, 3.004, 23.284], [3.34, 8.029, 16.993], [2.613, 2.985, 19.676], [0.651, 8.252, 23.704], [4.458, 8.256, 22.179], [5.572, 10.006, 21.894], [3.429, 9.579, 14.742], [0.201, 4.796, 18.471], [9.018, 3.385, 17.799], [0.65, 1.254, 23.706], [8.292, 6.507, 21.697], [9.349, 1.346, 19.812], [0.864, 5.549, 14.94], [6.995, 10.472, 15.644], [3.092, 4.758, 23.655], [8.17, 6.563, 19.61], [0.321, 6.5, 21.894], [1.45, 10.034, 17.954], [4.18, 8.288, 19.978], [1.677, 8.172, 19.66], [8.076, 9.936, 19.49], [9.392, 8.284, 20.057], [0.323, 3.004, 21.893], [3.042, 10.003, 21.696], [6.932, 4.973, 19.266], [9.708, 4.752, 22.18], [9.466, 6.514, 18.106], [4.744, 6.374, 18.306], [0.234, 1.1, 18.22], [1.082, 3.012, 18.287], [8.342, 1.258, 23.655], [1.794, 10.002, 23.28], [0.312, 8.264, 18.093], [1.645, 1.178, 19.874], [4.232, 10.258, 18.214], [9.708, 1.255, 22.179], [5.9, 1.254, 23.709], [7.044, 6.505, 23.282], [7.954, 3.001, 19.548], [3.092, 8.254, 23.654], [2.974, 6.504, 19.528], [3.092, 1.256, 23.648], [3.844, 2.855, 18.058], [8.339, 4.755, 23.652], [4.458, 4.756, 22.18], [9.392, 4.689, 20.046], [8.343, 8.255, 23.655], [8.292, 10.006, 21.698], [10.047, 8.311, 14.398], [5.572, 3.005, 21.895], [3.043, 6.505, 21.697], [5.901, 8.257, 23.706], [1.649, 4.864, 19.903], [0.319, 10.003, 21.893], [0.68, 7.966, 16.104], [4.46, 1.254, 22.178], [7.046, 10.005, 23.284], [5.571, 6.506, 21.892], [6.34, 9.223, 12.143], [5.484, 1.206, 18.76], [2.062, 6.344, 15.993], [3.119, 2.103, 15.674], [9.527, 9.399, 12.662], [5.847, 5.373, 12.917], [3.647, 6.844, 14.87], [7.46, 0.954, 12.124], [4.156, 5.885, 13.166], [2.759, 0.75, 14.401], [9.432, 9.878, 18.045], [0.256, 0.175, 12.031], [3.395, 4.241, 13.467], [6.941, 8.127, 19.197], [3.537, 7.29, 12.196], [4.168, 4.61, 19.971], [9.835, 1.68, 12.491], [7.989, 9.504, 11.559], [5.29, 4.552, 18.33], [1.177, 0.219, 13.682], [5.684, 0.432, 12.455], [8.523, 9.426, 15.15], [6.321, 2.811, 18.354]]}, "structure_after_r2SCAN": {"cell_angstrom": [10.5, 10.5, 29.0], "elements": "Si O Si O Si O Si Si O O O Si O Si O O O Si O O O O Si O Si O O O O Si O O O O O O Si Si Si Si Si O O O O O Si O O O O O O O O O Si O O O Si Si O O O Si O Si O O Si Si O O Hf Hf O O Hf O Hf O O O O Hf Hf O Hf O Hf O O Hf O O O O O Hf O Hf O O O O Hf O O O O Hf O O Hf O O Hf Hf O O Hf O Hf Hf O Hf O O O Hf O O O Hf O O O O O O Hf Hf O O Ti Ti O O O O O Ga Ti O Ti O O O O O Ti Ti O Ga O O", "tags": "01010000111111011111110110011001001011101000011110000010000101001101001012122112212112211222111221112121111122121111221112221212122122122212122211111111111111111111111", "positions_angstrom": [[3.743, 9.258, 7.388], [6.261, 3.687, 10.494], [0.996, 9.025, 6.547], [5.314, 1.138, 10.726], [5.669, 6.847, 7.554], [3.729, 0.395, 7.602], [1.188, 6.043, 6.227], [9.689, 3.949, 5.996], [8.706, 2.51, 10.45], [1.415, 10.146, 10.517], [10.174, 4.347, 12.644], [8.729, 1.267, 9.413], [1.42, 7.607, 10.398], [0.749, 4.196, 11.453], [6.398, 7.084, 8.979], [3.665, 1.456, 12.747], [5.198, 0.101, 14.17], [3.753, 7.888, 15.486], [0.144, 4.407, 9.989], [9.065, 0.049, 10.419], [6.79, 0.611, 19.665], [1.322, 5.952, 17.659], [3.985, 4.706, 6.348], [7.547, 1.218, 15.694], [3.613, 3.072, 16.169], [5.349, 4.508, 5.423], [6.988, 3.467, 7.256], [7.737, 3.543, 12.61], [2.617, 4.31, 16.476], [10.188, 5.199, 8.661], [9.614, 4.097, 7.623], [8.979, 3.397, 14.935], [8.946, 6.193, 8.946], [3.477, 3.138, 6.587], [1.85, 5.349, 11.612], [4.702, 2.614, 8.669], [6.76, 4.562, 11.762], [8.443, 2.187, 12.038], [5.074, 2.634, 10.215], [4.295, 1.884, 7.284], [9.672, 4.639, 14.138], [2.595, 9.152, 6.239], [4.532, 5.652, 7.599], [8.241, 4.316, 5.29], [0.747, 9.041, 8.157], [3.866, 3.378, 11.001], [1.905, 6.964, 11.797], [8.263, 8.124, 10.481], [0.905, 7.308, 13.033], [8.18, 1.117, 6.252], [0.695, 7.567, 5.88], [9.844, 1.242, 8.262], [0.072, 10.287, 6.058], [0.232, 5.026, 5.41], [1.535, 2.796, 11.739], [2.716, 5.594, 5.823], [6.854, 4.629, 6.105], [5.634, 1.477, 6.472], [7.288, 1.22, 8.663], [8.934, 6.073, 14.165], [9.772, 1.103, 6.61], [8.867, 2.112, 15.9], [5.046, 8.304, 7.051], [3.22, 8.6, 8.781], [7.575, 5.774, 11.102], [7.74, 6.756, 9.842], [6.85, 6.189, 6.615], [1.72, 8.908, 9.469], [0.929, 5.877, 7.838], [10.278, 2.436, 5.812], [3.07, 2.908, 12.299], [7.044, 1.832, 7.167], [6.578, 9.771, 17.528], [2.969, 2.518, 21.348], [5.204, 7.988, 17.85], [1.72, 6.01, 22.934], [5.823, 4.265, 23.358], [5.362, 8.146, 15.774], [2.664, 9.491, 19.225], [0.574, 4.261, 23.361], [1.721, 2.513, 22.934], [4.129, 0.884, 19.774], [8.218, 2.512, 21.348], [10.146, 1.134, 16.02], [5.081, 3.798, 16.199], [9.632, 7.761, 21.83], [6.97, 2.513, 22.935], [3.229, 7.495, 17.01], [2.538, 2.52, 19.311], [0.576, 7.761, 23.354], [4.383, 7.765, 21.83], [5.497, 9.514, 21.545], [3.053, 9.185, 14.931], [0.119, 4.294, 18.076], [8.914, 2.821, 17.471], [0.575, 0.763, 23.357], [8.217, 6.016, 21.348], [9.294, 0.84, 19.501], [0.518, 4.857, 15.112], [6.728, 9.924, 15.344], [3.016, 4.266, 23.306], [8.09, 6.046, 19.27], [0.246, 6.009, 21.545], [1.341, 9.528, 17.65], [4.115, 7.815, 19.668], [1.606, 7.692, 19.393], [8.01, 9.458, 19.163], [9.352, 7.782, 19.706], [0.248, 2.513, 21.544], [2.967, 9.512, 21.346], [6.884, 4.437, 19.033], [9.633, 4.261, 21.831], [9.324, 6.003, 17.752], [4.826, 5.902, 18.05], [0.147, 0.614, 17.872], [1.007, 2.509, 17.917], [8.267, 0.766, 23.306], [1.719, 9.511, 22.931], [0.193, 7.788, 17.861], [1.59, 0.702, 19.52], [4.178, 9.794, 17.907], [9.633, 0.764, 21.83], [5.825, 0.763, 23.36], [6.969, 6.014, 22.933], [7.889, 2.505, 19.222], [3.017, 7.763, 23.305], [2.91, 6.052, 19.114], [3.017, 0.765, 23.299], [3.819, 2.408, 17.729], [8.264, 4.264, 23.303], [4.383, 4.264, 21.831], [9.354, 4.185, 19.692], [8.268, 7.764, 23.306], [8.217, 9.515, 21.349], [9.847, 7.823, 14.164], [5.496, 2.514, 21.546], [2.968, 6.014, 21.348], [5.826, 7.766, 23.357], [1.59, 4.386, 19.5], [0.244, 9.512, 21.544], [0.501, 7.49, 15.839], [4.385, 0.763, 21.829], [6.971, 9.513, 22.935], [5.496, 6.015, 21.543], [6.376, 9.21, 12.147], [5.409, 0.733, 18.436], [1.822, 5.873, 15.771], [3.082, 1.788, 15.385], [9.658, 9.3, 12.659], [5.705, 5.152, 12.798], [3.353, 6.473, 14.744], [7.47, 0.94, 12.431], [4.001, 5.604, 13.002], [3.147, 0.393, 14.19], [9.331, 9.402, 17.713], [0.353, 0.151, 12.008], [3.236, 3.983, 13.506], [6.895, 7.653, 18.968], [3.463, 7.142, 12.179], [4.095, 4.137, 19.64], [9.867, 1.614, 12.583], [8.046, 9.48, 11.6], [5.258, 4.077, 18.043], [1.529, 0.126, 13.368], [5.646, 0.42, 12.335], [8.2, 8.837, 14.862], [6.266, 2.328, 18.039]]}, "run_times": ["melt and quench of 2 cells with the learned potential PET-MAD, 64 runs (167 atoms): 2,525 to 5,817 s each on 4 vCPUs (AMD EPYC, Intel Xeon).", "r²SCAN relaxation, 128 runs (167 atoms): 104 to 1,191 s each on 16 vCPUs (AMD EPYC, Intel Xeon).", "HSE06 single point, 4 runs (167 atoms): 773 to 1,158 s each on 16 vCPUs (Intel Xeon)."]}